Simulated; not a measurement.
{"formula": "Nb3SeIBr3Cl3", "space_group": "P3m1", "property": "band gap under pressure", "method": {"name": "r²SCAN+rVV10, from cells of slightly less and more volume with the shape and atoms relaxed, at 0 K", "program": "dft", "known_error": "In our tests of r²SCAN on nine mostly stiff crystals without moments, the gap's dE/d ln V was on average 1.0 eV from the measured one and its dE/dP 7 meV per GPa, though a soft crystal's error per GPa can be many times that."}, "notes": ["Its molecules, chains or layers are only weakly bound to one another, so the modulus, and any slope per GPa, is rough.", "The slopes leave out spin–orbit coupling, which can change them."], "caution": "Some of these results are doubtful; see the notes after them.", "structure": {"cell": {"a": 7.133, "c": 6.388}, "sites": [["Nb", "3d", 0.1338, 0.8662, 0], ["Se", "1a", 0, 0, 0.2986], ["I", "1b", "1/3", "2/3", 0.739], ["Br", "3d", 0.502, 0.498, 0.22], ["Cl", "3d", 0.8375, 0.1625, 0.7574]], "relaxed_in": "r²SCAN+rVV10", "starting_structure": "a calculated one from the Open Quantum Materials Database"}, "values": {"gap_slope_with_pressure_meV_per_GPa": -2.3, "gap_slope_with_log_volume_eV": 0.05, "least_direct_gap_slope_with_log_volume_eV": 0.05, "hydrostatic_bulk_modulus_GPa": 23.8}, "ground_state": {"method": "r²SCAN+rVV10", "program": "dft", "energy_above_hull_meV_per_atom": 0, "band_gap_eV": 0.96, "band_gap_with_spin_orbit_eV": 0.96, "magnetic_order": "none"}, "notes_on_the_results": {"notes": ["With 2% less and more volume (steps of 0.02 in ln V), and the shape and atoms relaxed, the pressure changes by +0.52 and −0.43 GPa, which is a bulk modulus of 23.8 GPa. Each 1% of volume changes a by 0.15% and c by 0.69%.", "The r²SCAN+rVV10 gap changes by −1 meV when squeezed and by +2 meV when stretched, so dE/d ln V is 0.05 eV and dE/dP is −2.3 meV per GPa.", "The gap stays direct, so the least direct gap has nearly the same slope.", "A slope of under 1 eV in the volume is within the method's error, so even its sign is unsure.", "The remaining notes are on the crystal's structure and ground state.", "At its size, the gap in r²SCAN+rVV10 is typically 20 to 40% too narrow, by our tests, and can be under half the real one."]}, "run_times": {"this_property": ["r²SCAN+rVV10 relaxation in a fixed cell, 5 runs (11 atoms, 162 k-points): from 9 s (1 step) to 29 s (5 steps) on 16 vCPUs (Intel Xeon), summing to 85 s.", "r²SCAN+rVV10 single point with band energies, 3 runs (11 atoms, 5×5×5 k-mesh, bands at 35 k-points): 8 to 12 s each on 16 vCPUs (Intel Xeon), summing to 31 s.", "Together these used 31 vCPU-minutes."]}}